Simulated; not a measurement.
{"formula": "Ag5Au6Ga", "space_group": "Immm", "property": "Mössbauer parameters", "of": {"nucleus": "197Au"}, "method": {"name": "r²SCAN", "program": "dft", "known_error": "Those of linear gold(I) were 11 to 38% too small, and those of square-planar gold(III) up to 1.9 mm/s off, most of all where the measured one is near zero."}, "notes": ["Spin–orbit coupling is left out, which can move the gradients at and beside Au. In our tests it moved some heavy elements' by next to nothing, and Bi's in Bi₂Se₃ by over half.", "Where the asymmetry is near 1, the signs and Vzz's axis say little."], "caution": "Some of these results are doubtful; see the notes after them.", "values": {"sites": {"Au1": {"isomer_shift_mm_per_s": null, "quadrupole_splitting_mm_per_s": 0.94, "Vzz_1e21_V_per_m2": 8.22, "asymmetry": 0.69, "Vzz_axis": "along b"}, "Au2": {"isomer_shift_mm_per_s": null, "quadrupole_splitting_mm_per_s": 0.46, "Vzz_1e21_V_per_m2": 3.89, "asymmetry": 0.81, "Vzz_axis": "at 37° to its shortest bond (to Ga)"}}}, "structure": {"cell": {"a": 4.21, "b": 7.866, "c": 12.511}, "sites": [["Ag", "2a", 0, 0, 0], ["Ag", "4i", 0, 0, 0.3196], ["Ag", "4j", 0.5, 0, 0.1588], ["Au", "4h", 0, 0.2285, 0.5], ["Au", "8l", 0, 0.2596, 0.1624], ["Ga", "2d", 0.5, 0, 0.5]], "relaxed_in": "r²SCAN", "starting_structure": "a calculated one from the Alexandria database"}, "ground_state": {"method": "r²SCAN", "program": "dft", "energy_above_hull_meV_per_atom": 24, "magnetic_order": "none"}, "notes_on_the_results": {"notes": ["The parameters are for atoms at rest. Velocities are for the γ ray of 77.3 keV. The splitting has the sign of eQVzz, for the ground level's tabulated quadrupole moment Q of +547 mb (Stone, IAEA, INDC(NDS)-0833, 2021). A site's number counts its element's sites in the structure's order.", "At Au1 the isomer shift comes out as +0.98 mm/s.", "At Au2 the isomer shift comes out as +0.78 mm/s.", "At Au2, a coarser mesh of k-points changes the quadrupole splitting by 0.04 mm/s.", "By Löwdin's projections in the DFT code, Au1's d orbitals hold 9.74 electrons, and dxy + dx²−y² − (dxz + dyz)/2 − dz² is 0.00, with z along the axis of Vzz; Au2's d orbitals hold 9.77 electrons, and dxy + dx²−y² − (dxz + dyz)/2 − dz² is +0.01, with z along the axis of Vzz. These counts move charge from anions to cations, so they compare only between sites with like neighbours, and to about 0.03 electron. A positive imbalance makes Vzz more positive, but uneven p orbitals, which aren't counted, often outweigh it.", "The isomer shift is against a source in Pt, from the density at the nucleus by a straight line that is fitted to the measured shifts of 12 sites. It misses those by nearly a fifth of their range, so the shift isn't given as a value."]}, "run_times": {"this_property": ["r²SCAN single point with electric field gradients (12 atoms, 1,125 k-points): 1.8 min on 4 vCPUs (Intel Xeon).", "r²SCAN single point with electric field gradients on a coarser k-mesh as a check (12 atoms, 432 k-points): 48 s on 4 vCPUs (Intel Xeon).", "r²SCAN single point (12 atoms, 480 k-points): 82 s on 16 vCPUs (Intel Xeon).", "Together these used 32 vCPU-minutes."]}}